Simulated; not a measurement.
{"material": "TiAl₂ on GaN(0001)", "family": "contacts to nitride semiconductors", "design": {"semiconductor": "GaN", "face": "(0001)", "contact": "TiAl2"}, "name": "TiAl₂ on GaN(0001)", "semiconductor": "GaN", "semiconductor_face": "(0001)", "contact": "TiAl2", "contact_structure": "relaxed from COD 1528043", "contact_space_group": "Cmmm", "spin": "none, so any magnetic order is left out", "terminating_element": null, "segregated_element": null, "method": "Periodic cells of alternating semiconductor and contact, each with two interfaces and its own orientation of the contact, which takes the strain. The learned potential PET-MAD chose each cell's endings and arrangement. Our DFT code then relaxed all but the semiconductor's middle in r²SCAN (PAW, 480 eV). A barrier joins r²SCAN's Fermi level to the bulk's HSE06 band edges through the electrostatic potential in that middle, with spin–orbit coupling in the valence edge. It is the named face's, and the interface energy is the mean of that face's and the opposite one's. The interface energy is against the bulk semiconductor and the strained contact, whose strain energy is the learned potential's, at the chemical potentials given, which are in the middle of any range that is left free, and against the pure element for any added atoms. That with no reservoir has each cell at the potentials that favour it least, of those that the two crystals allow. A relaxation has settled once its forces are under 0.12 eV/Å and the next step promises under 0.03 eV, or once they are under 0.35 eV/Å and two steps have gained under 0.03 eV.", "check_against_measurements": {"summary": "This method failed its comparison with measurements on such contacts. Against published electron barriers of 13 contacts on GaN and AlN, it was 1.16 eV off (root mean square), though studies of n-type and p-type layers differ by more than that among themselves. Within one study, the difference between two contacts was 1.00 eV off, which is worse than the 0.42 eV of predicting none. AlGaN₂, BN, most compounds and interface energies are unchecked. That comparison came before the search was made to favour stoichiometric faces, and a rerun of most of its cases was still worse than predicting none. The calculated gaps of GaN and AlN are 3.15 and 5.61 eV, against a measured 3.43 (Liu et al., MRS Proceedings) and 6.02 (Physical Review B 82, 075208, 2010). So these values are this method's, and aren't known to be a real contact's.", "properties": {}}, "notes": ["on this polar face the barrier is rough, as the potential's slope in the semiconductor's middle is followed in a straight line to the face", "every interface is clean and at 0 K; the search lets the outer 3 to 4 Å of each crystal mix, which for a reactive metal can take up most or all of the contact, as that may be only 11 Å thick", "the search is short and can miss the lowest arrangement, and the barriers have no image lowering or band bending", "the k-mesh is shifted to leave out the zone's centre, so states at a band's very edge aren't sampled; a negative barrier means that the Fermi level lies in the band, and its size is rough", "VASP supplied the band edges' small steps from the k-mesh to the true extrema, and the spin–orbit shift", "in choosing the cells, any more or less N than a stoichiometric face has was priced at whichever end of the semiconductor's range of chemical potentials favours it least", "the search could add or remove outer atoms, so the element that meets the contact needn't be the one that usually ends this face"], "caution": "Some of these results are doubtful; see the notes after them.", "electron_barrier_eV": 0.46, "hole_barrier_eV": 2.69, "hse06_band_gap_eV": 3.15, "interface_energy_J_per_m2": -0.6, "interface_energy_with_no_reservoir_J_per_m2": 0.03, "values_are": "means over the cells", "cells_without_a_result": 0, "barrier_standard_error_eV": 0.27, "barrier_standard_error_is": "from the 0.27 eV by which such a contact's cells usually scatter", "chemical_potentials_against_the_elements_eV": {"Ga": -0.65, "N": -0.65, "Ti": -0.71, "Al": -0.36}, "cells": [{"contact_face": "(001)", "contact_strains_percent": [1.9, -2.5], "area_angstrom2": 70.4, "formula": "Al47Ga64N72Ti24", "electron_barrier_eV": 0.46, "hole_barrier_eV": 2.69, "interface_energy_J_per_m2": -0.6, "rough_electron_barrier_at_the_opposite_face_eV": 0.43, "k_mesh": [4, 2, 1], "largest_force_eV_per_angstrom": 0.088, "relaxation_settled": true, "thickest_mixed_layer_angstrom": 3.2, "contact_atoms": 71, "contact_atoms_over_3.6_angstrom_from_the_semiconductors": 40, "structure_from_the_learned_potential": {"lattice_angstrom": [[-6.377, 0.0, 0.0], [3.188, -11.045, 0.0], [-1.642, -3.99, 37.815]], "species": ["Al", "Ti", "Ti", "Ti", "Al", "Ti", "Ti", "Al", "Ti", "Ga", "Al", "Al", "Al", "Al", "Al", "Al", "Al", "Al", "N", "N", "N", "N", "N", "N", "N", "N", "Ga", "Ga", "Ga", "Ga", "Ga", "Ga", "Ga", "Al", "N", "N", "N", "N", "N", "N", "N", "N", "Ga", "Ga", "Ga", "Ga", "Ga", "Ga", "Ga", "Ga", "N", "N", "N", "N", "N", "N", "N", "N", "Ga", "Ga", "Ga", "Ga", "Ga", "Ga", "Ga", "Ga", "N", "N", "N", "N", "N", "N", "N", "N", "Ga", "Ga", "Ga", "Ga", "Ga", "Ga", "Ga", "Ga", "N", "N", "N", "N", "N", "N", "N", "N", "Ga", "Ga", "Ga", "Ga", "Ga", "Ga", "Ga", "Ga", "N", "N", "N", "N", "N", "N", "N", "N", "Ga", "Ga", "Ga", "Ga", "Ga", "Ga", "Ga", "Ga", "N", "N", "N", "N", "N", "N", "N", "N", "Ga", "Ga", "Ga", "Ga", "Ga", "Ga", "Ga", "Ga", "N", "N", "N", "N", "N", "N", "N", "Ga", "Ga", "Ga", "Ga", "Ga", "Ga", "Ga", "Ga", "N", "N", "N", "N", "N", "N", "N", "N", "N", "Ti", "Ti", "Al", "Ti", "Ti", "Al", "Ti", "Ti", "Al", "Al", "Al", "Al", "Al", "Al", "Al", "Al", "Al", "Ti", "Ti", "Ti", "Ti", "Ti", "Ti", "Al", "Al", "Al", "Al", "Al", "Al", "Al", "Al", "Al", "Al", "Al", "Al", "Ti", "Ti", "Ti", "Ti", "Ti", "Ti", "Al", "Al", "Al", "Al", "Al", "Al", "Al", "Al", "Al", "Al", "Al", "Al"], "cartesian_positions_angstrom": [[-1.121, -10.32, -14.636], [0.172, -7.793, -14.646], [-3.423, -9.061, -14.639], [-1.868, -0.65, -14.635], [-2.205, -6.631, -14.527], [-0.864, -4.228, -14.564], [-5.587, -1.658, -14.574], [-3.231, -2.971, -14.49], [-4.58, -5.356, -14.532], [0.888, -9.704, -13.165], [-3.15, -10.987, -12.635], [-1.577, -8.42, -12.621], [-1.339, -2.519, -12.601], [2.053, -7.564, -12.596], [-5.057, -3.305, -12.583], [-0.063, -5.788, -12.57], [-3.574, -0.81, -12.553], [-2.854, -5.075, -12.516], [-3.268, -0.085, -10.753], [-1.574, -8.295, -10.731], [3.146, -11.023, -10.72], [1.671, -8.15, -10.732], [-4.813, -2.824, -10.711], [-1.577, -2.737, -10.699], [0.052, -5.58, -10.653], [-3.152, -5.5, -10.658], [0.046, -9.205, -10.144], [-3.182, -9.181, -10.059], [-1.629, -0.9, -10.04], [-4.869, -0.951, -10.015], [-1.57, -6.468, -10.017], [-0.03, -3.725, -10.005], [-3.183, -3.645, -10.005], [1.637, -6.396, -10.004], [0.024, -9.209, -8.176], [1.614, -6.427, -8.134], [-3.178, -9.204, -8.121], [-1.603, -0.914, -8.107], [-4.805, -0.929, -8.095], [-1.582, -6.453, -8.09], [-0.009, -3.689, -8.082], [-3.186, -3.669, -8.082], [1.603, -8.276, -7.479], [-0.01, -11.035, -7.471], [-1.574, -8.3, -7.471], [-3.176, -5.523, -7.445], [3.175, -11.034, -7.448], [0.014, -5.534, -7.442], [-1.594, -2.749, -7.435], [-4.79, -2.764, -7.433], [-1.587, -8.29, -5.525], [-3.183, -5.523, -5.507], [-4.783, -2.761, -5.501], [1.596, -8.283, -5.53], [0.006, -5.525, -5.506], [-1.593, -2.757, -5.502], [-0.004, -11.041, -5.525], [-0.004, 0.003, -5.51], [-3.186, -9.2, -4.867], [1.6, -6.446, -4.862], [0.0, -3.683, -4.858], [0.005, -9.203, -4.865], [-1.589, -6.448, -4.864], [-3.187, -3.682, -4.858], [-4.784, -0.916, -4.863], [-1.598, -0.915, -4.862], [-3.188, -9.204, -2.917], [1.594, -6.443, -2.917], [0.0, -3.682, -2.917], [0.0, -9.204, -2.917], [-1.594, -6.443, -2.917], [-3.188, -3.682, -2.917], [-4.783, -0.92, -2.917], [-1.594, -0.92, -2.917], [-1.594, -8.284, -2.277], [-3.188, -5.522, -2.277], [-4.783, -2.761, -2.277], [1.594, -8.284, -2.277], [0.0, -5.522, -2.277], [-1.594, -2.761, -2.277], [0.0, -11.045, -2.277], [0.0, 0.0, -2.277], [-1.594, -8.284, -0.32], [-3.188, -5.522, -0.32], [-4.783, -2.761, -0.32], [1.594, -8.284, -0.32], [0.0, -5.522, -0.32], [-1.594, -2.761, -0.32], [0.0, -11.045, -0.32], [0.0, 0.0, -0.32], [-3.188, -9.204, 0.32], [1.594, -6.443, 0.32], [0.0, -3.682, 0.32], [0.0, -9.204, 0.32], [-1.594, -6.443, 0.32], [-3.188, -3.682, 0.32], [-4.783, -0.92, 0.32], [-1.594, -0.92, 0.32], [-3.188, -9.204, 2.277], [1.594, -6.443, 2.277], [0.0, -3.682, 2.277], [0.0, -9.204, 2.277], [-1.594, -6.443, 2.277], [-3.188, -3.682, 2.277], [-4.783, -0.92, 2.277], [-1.594, -0.92, 2.277], [-1.594, -8.284, 2.917], [-3.188, -5.522, 2.917], [-4.783, -2.761, 2.917], [1.594, -8.284, 2.917], [0.0, -5.522, 2.917], [-1.594, -2.761, 2.917], [0.0, -11.045, 2.917], [0.0, 0.0, 2.917], [-1.594, -8.286, 4.886], [-3.19, -5.523, 4.888], [-4.785, -2.763, 4.884], [1.594, -8.287, 4.885], [-0.002, -5.522, 4.884], [-1.599, -2.762, 4.886], [-0.002, -11.049, 4.881], [-0.001, -0.003, 4.887], [-3.188, -9.207, 5.495], [1.59, -6.446, 5.491], [-0.003, -3.679, 5.497], [0.0, -9.212, 5.493], [-1.593, -6.444, 5.493], [-3.192, -3.679, 5.499], [-4.781, -0.922, 5.5], [-1.598, -0.921, 5.5], [-0.008, -3.678, 7.472], [-4.781, -0.925, 7.474], [-0.0, -9.216, 7.465], [-1.602, -0.92, 7.475], [1.585, -6.451, 7.468], [-1.595, -6.445, 7.476], [-3.187, -9.207, 7.476], [-3.199, -5.528, 8.053], [-1.582, -8.293, 8.062], [1.584, -8.294, 8.067], [-3.187, -11.057, 8.072], [-4.797, -2.756, 8.095], [-1.6, -2.759, 8.089], [0.001, -5.513, 8.077], [-3.195, -0.003, 8.106], [-3.2, -3.682, 7.482], [1.591, -8.316, 10.038], [-0.004, -0.035, 10.044], [-1.552, -8.295, 10.044], [0.007, -5.473, 10.055], [-3.207, -5.536, 10.036], [-4.824, -2.765, 10.08], [-1.592, -2.746, 10.073], [-3.168, -0.04, 10.081], [-3.201, -3.683, 10.755], [-3.156, -9.242, 10.723], [-1.568, -0.934, 10.724], [-1.564, -6.45, 10.728], [1.586, -6.486, 10.81], [-0.022, -3.664, 10.772], [-4.765, -0.922, 10.927], [0.037, -9.253, 10.963], [-0.16, -1.498, 13.149], [2.009, -8.773, 13.163], [-1.835, -9.971, 13.165], [1.034, -5.037, 13.165], [-0.449, -7.444, 13.181], [-2.943, -6.367, 13.218], [-3.858, -2.601, 13.254], [-1.554, -3.996, 13.23], [-2.597, -0.201, 13.248], [-1.921, -1.997, 15.286], [-0.888, -5.694, 15.292], [0.17, -9.338, 15.23], [-4.619, -0.842, 15.236], [-3.536, -4.509, 15.301], [-2.492, -8.219, 15.284], [0.443, -3.273, 15.179], [1.511, -6.926, 15.181], [2.56, -10.625, 15.176], [-3.925, -2.609, 17.263], [-2.866, -6.315, 17.265], [-1.804, -9.996, 17.248], [-2.628, -0.201, 17.249], [-1.56, -3.892, 17.271], [-0.501, -7.584, 17.259], [-0.084, -1.415, 17.241], [0.979, -5.097, 17.245], [2.027, -8.786, 17.229], [-1.918, -1.982, 19.258], [-0.849, -5.678, 19.245], [0.199, -9.352, 19.251], [-4.633, -0.831, 19.264], [-3.563, -4.541, 19.252], [-2.505, -8.217, 19.245], [0.448, -3.258, 19.254], [1.506, -6.954, 19.248], [2.56, -10.611, 19.245], [-3.909, -2.624, 21.222], [-2.848, -6.346, 21.219], [-1.813, -9.946, 21.235], [-2.634, -0.196, 21.25], [-1.558, -3.916, 21.223], [-0.492, -7.569, 21.25], [-0.086, -1.398, 21.233], [0.992, -5.129, 21.249], [2.013, -8.78, 21.275]]}, "structure_relaxed_in_r2scan": {"lattice_angstrom": [[-6.377, 0.0, 0.0], [3.188, -11.045, 0.0], [-1.635, -3.982, 37.757]], "species": ["Al", "Ti", "Ti", "Ti", "Al", "Ti", "Ti", "Al", "Ti", "Ga", "Al", "Al", "Al", "Al", "Al", "Al", "Al", "Al", "N", "N", "N", "N", "N", "N", "N", "N", "Ga", "Ga", "Ga", "Ga", "Ga", "Ga", "Ga", "Al", "N", "N", "N", "N", "N", "N", "N", "N", "Ga", "Ga", "Ga", "Ga", "Ga", "Ga", "Ga", "Ga", "N", "N", "N", "N", "N", "N", "N", "N", "Ga", "Ga", "Ga", "Ga", "Ga", "Ga", "Ga", "Ga", "N", "N", "N", "N", "N", "N", "N", "N", "Ga", "Ga", "Ga", "Ga", "Ga", "Ga", "Ga", "Ga", "N", "N", "N", "N", "N", "N", "N", "N", "Ga", "Ga", "Ga", "Ga", "Ga", "Ga", "Ga", "Ga", "N", "N", "N", "N", "N", "N", "N", "N", "Ga", "Ga", "Ga", "Ga", "Ga", "Ga", "Ga", "Ga", "N", "N", "N", "N", "N", "N", "N", "N", "Ga", "Ga", "Ga", "Ga", "Ga", "Ga", "Ga", "Ga", "N", "N", "N", "N", "N", "N", "N", "Ga", "Ga", "Ga", "Ga", "Ga", "Ga", "Ga", "Ga", "N", "N", "N", "N", "N", "N", "N", "N", "N", "Ti", "Ti", "Al", "Ti", "Ti", "Al", "Ti", "Ti", "Al", "Al", "Al", "Al", "Al", "Al", "Al", "Al", "Al", "Ti", "Ti", "Ti", "Ti", "Ti", "Ti", "Al", "Al", "Al", "Al", "Al", "Al", "Al", "Al", "Al", "Al", "Al", "Al", "Ti", "Ti", "Ti", "Ti", "Ti", "Ti", "Al", "Al", "Al", "Al", "Al", "Al", "Al", "Al", "Al", "Al", "Al", "Al"], "cartesian_positions_angstrom": [[-1.096, -10.316, -14.645], [0.116, -7.713, -14.593], [-3.378, -9.05, -14.618], [-1.859, -0.7, -14.601], [-2.24, -6.599, -14.524], [-0.879, -4.22, -14.54], [-5.559, -1.654, -14.549], [-3.239, -2.981, -14.474], [-4.59, -5.347, -14.491], [0.919, -9.691, -13.254], [-3.178, -11.001, -12.644], [-1.589, -8.398, -12.62], [-1.337, -2.526, -12.594], [2.008, -7.571, -12.598], [-5.06, -3.277, -12.569], [-0.063, -5.747, -12.554], [-3.556, -0.77, -12.557], [-2.888, -5.08, -12.496], [-3.278, -0.078, -10.738], [-1.574, -8.296, -10.72], [3.137, -11.018, -10.714], [1.67, -8.14, -10.707], [-4.819, -2.833, -10.682], [-1.583, -2.736, -10.684], [0.042, -5.578, -10.63], [-3.147, -5.499, -10.634], [0.051, -9.199, -10.164], [-3.183, -9.178, -10.074], [-1.636, -0.898, -10.055], [-4.879, -0.954, -10.037], [-1.568, -6.468, -10.018], [-0.039, -3.727, -10.007], [-3.183, -3.646, -10.007], [1.635, -6.388, -10.012], [0.022, -9.21, -8.168], [1.612, -6.426, -8.119], [-3.179, -9.204, -8.11], [-1.607, -0.913, -8.098], [-4.81, -0.93, -8.091], [-1.583, -6.457, -8.071], [-0.014, -3.69, -8.063], [-3.186, -3.669, -8.064], [1.602, -8.279, -7.49], [-0.015, -11.038, -7.485], [-1.575, -8.304, -7.479], [-3.176, -5.523, -7.451], [3.172, -11.036, -7.46], [0.012, -5.534, -7.448], [-1.597, -2.747, -7.442], [-4.793, -2.764, -7.444], [-1.587, -8.289, -5.517], [-3.184, -5.522, -5.5], [-4.785, -2.76, -5.495], [1.595, -8.281, -5.524], [0.005, -5.524, -5.498], [-1.595, -2.755, -5.493], [-0.007, -11.041, -5.521], [-0.006, 0.004, -5.506], [-3.188, -9.2, -4.877], [1.599, -6.445, -4.87], [-0.001, -3.681, -4.866], [0.004, -9.204, -4.875], [-1.59, -6.448, -4.873], [-3.189, -3.68, -4.867], [-4.786, -0.915, -4.872], [-1.601, -0.913, -4.871], [-3.188, -9.204, -2.917], [1.594, -6.443, -2.917], [0.0, -3.682, -2.917], [0.0, -9.204, -2.917], [-1.594, -6.443, -2.917], [-3.188, -3.682, -2.917], [-4.783, -0.92, -2.917], [-1.594, -0.92, -2.917], [-1.594, -8.284, -2.277], [-3.188, -5.522, -2.277], [-4.783, -2.761, -2.277], [1.594, -8.284, -2.277], [0.0, -5.522, -2.277], [-1.594, -2.761, -2.277], [0.0, -11.045, -2.277], [0.0, 0.0, -2.277], [-1.594, -8.284, -0.32], [-3.188, -5.522, -0.32], [-4.783, -2.761, -0.32], [1.594, -8.284, -0.32], [0.0, -5.522, -0.32], [-1.594, -2.761, -0.32], [0.0, -11.045, -0.32], [0.0, 0.0, -0.32], [-3.188, -9.204, 0.32], [1.594, -6.443, 0.32], [0.0, -3.682, 0.32], [0.0, -9.204, 0.32], [-1.594, -6.443, 0.32], [-3.188, -3.682, 0.32], [-4.783, -0.92, 0.32], [-1.594, -0.92, 0.32], [-3.188, -9.204, 2.277], [1.594, -6.443, 2.277], [0.0, -3.682, 2.277], [0.0, -9.204, 2.277], [-1.594, -6.443, 2.277], [-3.188, -3.682, 2.277], [-4.783, -0.92, 2.277], [-1.594, -0.92, 2.277], [-1.594, -8.284, 2.917], [-3.188, -5.522, 2.917], [-4.783, -2.761, 2.917], [1.594, -8.284, 2.917], [0.0, -5.522, 2.917], [-1.594, -2.761, 2.917], [0.0, -11.045, 2.917], [0.0, 0.0, 2.917], [-1.596, -8.287, 4.868], [-3.192, -5.526, 4.872], [-4.788, -2.768, 4.868], [1.592, -8.29, 4.868], [-0.005, -5.523, 4.87], [-1.601, -2.766, 4.87], [-0.004, -11.052, 4.864], [-0.004, -0.005, 4.869], [-3.189, -9.21, 5.51], [1.587, -6.448, 5.506], [-0.007, -3.681, 5.517], [-0.003, -9.215, 5.505], [-1.597, -6.447, 5.51], [-3.196, -3.684, 5.516], [-4.784, -0.928, 5.509], [-1.6, -0.925, 5.514], [-0.015, -3.682, 7.47], [-4.784, -0.936, 7.453], [-0.005, -9.225, 7.451], [-1.605, -0.929, 7.462], [1.579, -6.458, 7.457], [-1.598, -6.453, 7.467], [-3.187, -9.215, 7.465], [-3.206, -5.539, 8.087], [-1.58, -8.302, 8.096], [1.578, -8.305, 8.094], [-3.187, -11.07, 8.092], [-4.799, -2.763, 8.129], [-1.612, -2.764, 8.126], [-0.003, -5.519, 8.109], [-3.202, -0.012, 8.13], [-3.205, -3.692, 7.471], [1.575, -8.332, 10.035], [-0.004, -0.042, 10.035], [-1.555, -8.308, 10.058], [-0.006, -5.466, 10.059], [-3.232, -5.556, 10.046], [-4.827, -2.761, 10.082], [-1.611, -2.743, 10.077], [-3.162, -0.046, 10.066], [-3.223, -3.694, 10.785], [-3.17, -9.231, 10.7], [-1.567, -0.92, 10.729], [-1.582, -6.448, 10.734], [1.548, -6.497, 10.847], [-0.031, -3.643, 10.804], [-4.744, -0.889, 10.938], [0.039, -9.239, 11.05], [-0.154, -1.483, 13.113], [2.047, -8.722, 13.143], [-1.821, -9.944, 13.146], [1.074, -4.994, 13.143], [-0.397, -7.404, 13.145], [-2.901, -6.342, 13.209], [-3.85, -2.584, 13.233], [-1.514, -3.966, 13.214], [-2.594, -0.182, 13.219], [-1.904, -1.976, 15.262], [-0.848, -5.67, 15.271], [0.183, -9.316, 15.181], [-4.616, -0.817, 15.2], [-3.513, -4.486, 15.278], [-2.477, -8.187, 15.265], [0.469, -3.246, 15.168], [1.536, -6.9, 15.158], [2.571, -10.599, 15.14], [-3.903, -2.591, 17.234], [-2.838, -6.292, 17.225], [-1.787, -9.978, 17.206], [-2.624, -0.18, 17.211], [-1.548, -3.866, 17.235], [-0.488, -7.565, 17.216], [-0.068, -1.394, 17.204], [1.001, -5.074, 17.21], [2.04, -8.767, 17.183], [-1.901, -1.961, 19.223], [-0.822, -5.649, 19.188], [0.217, -9.334, 19.191], [-4.627, -0.81, 19.217], [-3.552, -4.525, 19.203], [-2.496, -8.199, 19.181], [0.472, -3.233, 19.211], [1.523, -6.937, 19.184], [2.572, -10.594, 19.186], [-3.888, -2.607, 21.226], [-2.823, -6.337, 21.162], [-1.807, -9.918, 21.179], [-2.645, -0.171, 21.224], [-1.55, -3.908, 21.196], [-0.488, -7.555, 21.191], [-0.071, -1.364, 21.178], [1.012, -5.129, 21.19], [2.022, -8.757, 21.206]]}}], "notes_on_the_results": {"notes": ["in cell 1 the two interfaces together hold much more N than the semiconductor's formula gives, as the search could add and remove atoms; a real contact with less N to draw on could have another barrier", "in its cell the two crystals have mixed, so the interface isn't abrupt: the barrier there is that of the mixed layer found, and not of the contact's own crystal and face, and the interface energy includes the heat of that reaction, as far as this thin cell and short search let it go", "the search could add or remove atoms at the chemical potentials given, as if from a reservoir, and the interface energy includes what that gained; had the two crystals been their only source, with pure elements left over, the same cells would give 0.03 J/m², or less if those elements reacted in turn"]}, "run_times": ["structure search with the learned potential PET-MAD, 3 runs (140 to 207 atoms): 769 to 1,207 s each on 16 vCPUs (AMD EPYC).", "r²SCAN relaxation in our DFT code (207 atoms): 265 s on 16 vCPUs (AMD EPYC).", "r²SCAN single point in our DFT code (207 atoms): 887 s on 16 vCPUs (AMD EPYC)."]}